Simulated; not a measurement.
{"formula": "K3YBi2Te6", "space_group": "C2/m", "property": "orbital make-up of the electronic states", "method": {"name": "r²SCAN+rVV10, with Löwdin's projections of the states", "program": "our DFT code", "known_error": "In our tests on 61 crystals, our DFT code and VASP agreed within 0.05 eV on a centre and 1 point on a share nine times in ten, but another choice of orbitals often changes a share by 10 to 60% of itself, and typically moves a centre by 0.1 eV, or by 0.3 for an early metal's d and 0.7 for a metal's p."}, "notes": ["Our DFT code projects the states on free atoms' orbitals, made orthogonal by Löwdin's method, and our own script averages over energy, so counts and shares are approximate.", "A shell's centre is the mean energy of the middle 80% of its filled states, over all its element's atoms, and its marks are the means around their 10% and 90% points. Its count includes its share of the bonds, so a formally empty shell has one too.", "Energies are from the valence-band top, and states are counted down to −17 eV. A shell may have gaps between its marks, so its centre is a mean and needn't be a level. Weight in a distant band can pull a mark far out, and the centre too.", "The shares of the highest filled and the lowest empty state are means over any states that are degenerate with them. Those within 0.3 eV can differ, since a flatter band nearby can outweigh that state.", "The rest of the states lies in shells that aren't named, such as most elements' outer s, or in no orbital, as between the atoms. Most metals' empty p shells aren't projected on, so their neighbours' counts and shares take in part of that weight.", "The d shell of Y is wide enough to take in part of the neighbours' states, so its weight in the filled states can be too high.", "These states are calculated without spin–orbit coupling, which would split Bi 6p and Te 5p.", "The remaining notes are on the crystal's structure and ground state.", "Without spin–orbit coupling, the gap in r²SCAN+rVV10 of a compound of Pb, Bi or Po can be far wider than the real one, as it is in PbTe and Bi₂Te₃.", "With spin–orbit coupling a gap in r²SCAN+rVV10 is usually too narrow, so it needn't be nearer the real one than the gap without."], "structure": {"cell": {"a": 7.833, "b": 13.566, "c": 8.531, "beta": 107.82}, "sites": [["K", "2a", 0, 0, 0], ["K", "4g", 0, 0.3307, 0], ["Y", "2d", 0, 0.5, 0.5], ["Bi", "4h", 0, 0.1663, 0.5], ["Te", "4i", 0.2422, 0, 0.7142], ["Te", "8j", 0.2356, 0.3353, 0.7131]], "relaxed_in": "r²SCAN+rVV10", "starting_structure": "a calculated one from the Alexandria database"}, "values": {"filled_shells": {"K 3p": {"electrons_per_atom": 6.0, "centre_eV": -13.57, "lower_mark_eV": -13.6, "upper_mark_eV": -13.5}, "Y 4d": {"electrons_per_atom": 1.8, "centre_eV": null, "lower_mark_eV": null, "upper_mark_eV": -0.6}, "Bi 6s": {"electrons_per_atom": 2.0, "centre_eV": -10.15, "lower_mark_eV": -11.9, "upper_mark_eV": -3.9}, "Bi 6p": {"electrons_per_atom": 2.5, "centre_eV": null, "lower_mark_eV": null, "upper_mark_eV": -1.7}, "Te 5s": {"electrons_per_atom": 1.8, "centre_eV": -9.84, "lower_mark_eV": -11.0, "upper_mark_eV": -8.2}, "Te 5p": {"electrons_per_atom": 4.8, "centre_eV": -1.34, "lower_mark_eV": -3.1, "upper_mark_eV": -0.3}}, "shares_within_0.3_eV_of_the_valence_band_top_percent": {"Te 5p": 89, "Bi 6s": 7, "Y 4d": 2, "Bi 6p": 1, "the rest": 2}, "shares_within_0.3_eV_of_the_conduction_band_bottom_percent": {"Bi 6p": 53, "Te 5p": 19, "Y 4d": 11, "Te 5s": 7, "the rest": 10}, "shares_of_the_highest_filled_state_percent": {"Te 5p": 88, "Bi 6s": 10, "the rest": 2}, "shares_of_the_lowest_empty_state_percent": {"Bi 6p": 55, "Te 5p": 19, "Te 5s": 13, "the rest": 13}}, "ground_state": {"method": "r²SCAN+rVV10", "program": "our DFT code", "energy_above_hull_meV_per_atom": 3, "magnetic_order": "none"}, "notes_on_the_results": {"notes": ["Part of Y 4d lies far down, among the s bands, which pull its lower mark down to −8.6 eV, and can pull its centre too, which comes out at −2.05 eV, so neither is given as a value.", "Part of Bi 6p lies far down, among the s bands, which pull its lower mark down to −8.3 eV, and can pull its centre too, which comes out at −3.09 eV, so neither is given as a value.", "The highest energy at which K 3p holds most of the states is −13.50 eV, and the next band begins 1.30 eV above that."]}, "run_times": {"this_property": ["Our DFT code, r²SCAN+rVV10 single point with density of states (12 atoms, 48 k-points, 567-point k-mesh for the density of states): 65 s on 16 vCPUs (Intel Xeon)."]}}